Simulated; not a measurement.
{"formula": "InWO4", "space_group": "Cmmm", "property": "surface energy and band edges", "of": {"face": "(1 1 1)", "termination": "O, with O at 0.09 Å and InW at 0.85 Å beneath it as cut"}, "method": {"name": "r²SCAN+U (U = 3 eV on W) on a slab, with HSE06 for the band edges that are marked so", "program": "dft", "known_error": "Magnets with a gap are untested, and on ten faces of other crystals ionisation energies were on average 0.8 eV too low in r²SCAN and 0.4 eV off in HSE06, and up to 1.7 and 1.1 too low. No slab in those tests had a U."}, "notes": ["Those differ slightly, which adds to the error of any difference between the runs, and can by itself fail a check.", "The slab was started in the crystal's magnetic order, and no other was tried at the face.", "The moments are sizes, for each element's outermost atoms, however deep those lie. Each is within a sphere whose radius is about 0.4 of its atom's shortest bond, so a change in that bond at the face changes the value by that alone.", "The cut breaks 7.4 In–O (2.15 Å) and 7.4 W–O (2.03 Å) bonds per nm², for the two new faces together.", "In the slab's middle, the orbitals that have a U started from the crystal's own filling. Near its faces they went on from a thinner slab's, which had started from that too. The free atoms were slightly shaken. The outer ions' other fillings weren't searched, and one may lie lower.", "The slab is bare and stoichiometric. A learned potential (PET-OMat) chose its cut and starting positions, from which r²SCAN+U relaxed it, with its middle held. A reconstruction may have been missed.", "The values leave out spin–orbit coupling.", "The remaining notes are on the crystal's structure and ground state.", "The gap in r²SCAN+U may be too narrow, but a U on Mo or W can also open a gap in a crystal that is really a metal.", "The magnetic orders were compared without spin–orbit coupling, which is strong on W, and can change which is lowest.", "r²SCAN+U can choose the wrong magnetic order, or give one to a crystal that really has none.", "A U can give moments to a compound with one d electron that really has none, as it does the metal SrVO₃, and VO₂, whose ions really pair."], "caution": "Some of these results are doubtful; see the notes after them.", "values": {"surface_energy_J_per_m2": 1.27, "ionisation_energy_eV": 5.68, "electron_affinity_eV": 3.63, "ionisation_energy_hse06_eV": 5.44, "electron_affinity_hse06_eV": 3.56, "gap_at_face_eV": 2.06, "tensile_surface_stress_averaged_over_directions_N_per_m": 1.3, "outer_atoms_move_out_from_slab_middle_A": {"O": -0.1}, "moment_within_spheres_of_topmost_atoms_μB": {"W": 0.35}, "their_moment_within_spheres_in_the_crystal_μB": {"W": 0.45}}, "structure": {"cell": {"a": 6.641, "b": 6.765, "c": 3.235}, "sites": [["In", "2a", 0, 0, 0], ["W", "2c", 0.5, 0, 0.5], ["O", "4h", 0.2141, 0, 0.5], ["O", "4i", 0, 0.318, 0]], "relaxed_in": "r²SCAN+U (U = 3 eV on W)", "starting_structure": "a calculated one, made by putting other elements into a structure from the Materials Project or the Crystallography Open Database and relaxing it with the learned potential PET-OMat", "slab": {"atoms": 36, "thickness_A": 16.0, "surface_cell": {"a": 4.74, "b": 5.74, "gamma": 89.1}}}, "ground_state": {"method": "r²SCAN+U", "program": "dft", "energy_above_hull_meV_per_atom": 0, "magnetic_order": "ferromagnetic", "kind_of_order_is_decided_in_this_method": false}, "notes_on_the_results": {"notes": ["In HSE06 the crystal and the slab may have their open shells in different states, so its band edges are less sure.", "The remaining notes are on the crystal's structure and ground state.", "The magnetic order is undecided, since the lowest states are too close to rank with confidence.", "The gap depends on the order: in r²SCAN+U and on the same k-points, another state, with opposed spins and no net moment, has a gap that is 0.12 eV wider.", "A U works against bonds between atoms of Mo or W, and favours moments in their place: in our tests with r²SCAN, it removed the pairs of MoO₂'s measured structure, and took the real La₂Mo₂O₇ from 9 to 67 meV per atom above the hull. Here such atoms have moments and lie near enough to bond, so those moments, the structure and any gap may be false, and the crystal may seem more stable than it is."]}, "run_times": {"this_property": ["The learned potential PET-OMat, first guess at the structure, which DFT may not use (6 atoms): 9 s on 4 vCPUs (AMD EPYC).", "The learned potential PET-OMat, screening and relaxations of candidate slabs, 4 runs (at most 96 atoms): from 44 s (1 face) to 7.0 min (13 faces) on 16 vCPUs, summing to 12 min.", "r²SCAN+U relaxation in a fixed cell, 9 runs (spin-polarised): from 13 s (6 atoms, 224 k-points, 5 steps) to 2.4 min (72 atoms, 8 k-points, cell with vacuum, 9 steps) on 16 vCPUs (AMD EPYC), summing to 9.2 min.", "r²SCAN+U single point, 5 runs (spin-polarised): from 10 s (6 atoms, 224 k-points) to 34 s (24 atoms, 8 k-points, cell with vacuum) on 4 vCPUs (AMD EPYC), summing to 83 s.", "r²SCAN+U single point, 10 runs (spin-polarised): from 15 s (24 atoms, 9 k-points, cell with vacuum) to 9.3 min (96 atoms, 8 k-points, cell with vacuum) on 16 vCPUs (AMD EPYC), summing to 17 min.", "r²SCAN+U single point (96 atoms, 54 k-points, spin-polarised, cell with vacuum): 14 min on 32 vCPUs (AMD EPYC).", "r²SCAN+U single point with band energies, 3 runs (spin-polarised, cell with vacuum): from 1.9 min (36 atoms, 28 k-points, bands at 38 k-points) to 3.0 min (72 atoms, 10 k-points, bands at 22 k-points) on 16 vCPUs (AMD EPYC), summing to 7.0 min.", "r²SCAN+U single point with band energies (6 atoms, 147 k-points, bands at 1 k-point, spin-polarised): 8 s on 4 vCPUs (AMD EPYC).", "HSE06 single point with band energies (6 atoms, 147 k-points, bands at 5 k-points, spin-polarised): 17 s on 16 vCPUs (AMD EPYC).", "PBEsol+U single point, 2 runs (6 atoms, 45 k-points, spin-polarised): 5 s each on 4 vCPUs (AMD EPYC).", "PBEsol+U search for the lowest filling of the orbitals (6 atoms, 45 k-points, spin-polarised, light settings): 8 s on 4 vCPUs (AMD EPYC).", "HSE06 single point with band energies (6 atoms, 147 k-points, bands at 5 k-points, spin-polarised): 78 s on 16 vCPUs (AMD EPYC).", "HSE06 single point, 3 runs (spin-polarised, cell with vacuum): from 12 min (24 atoms, 9 k-points) to 34 min (48 atoms, 6 k-points) on 16 vCPUs (AMD EPYC), summing to 61 min.", "Together these used 36 vCPU-hours.", "These runs were for 4 cuts of its faces together."]}}